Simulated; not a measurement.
{"formula": "MnInO3", "space_group": "P6_3/mmc", "property": "phonon spectrum", "method": {"name": "harmonic phonons by finite displacements in r²SCAN+U", "program": "Our DFT code for the forces and phonopy 4.13 for the interpolation, with our own scripts for the force constants and sums", "known_error": "In our tests of r²SCAN, 11 of 136 crystals with a measured structure had an imaginary mode, and in 7 crystals whose lowest mode was at 20i to 73i cm⁻¹, VASP's lay within 9 cm⁻¹ of it."}, "notes": ["The force constants are from frozen waves at 6 distinct wavevectors, on a superlattice that is at least 6 Å across. One 10.5 Å across wasn't run, since it might have passed our limits on one calculation's memory, time or number of runs.", "Its magnetic state has less symmetry than its space group, as has any distortion that comes with it, which can split modes, and where it makes two kinds of one named point, the softer is listed.", "The LO–TO splitting is from Born charges and ε∞ found by perturbation theory in our DFT code with PBEsol+U, on the crystal as relaxed in PBEsol+U, with a U of 3.9 eV on Mn, so the longitudinal modes and the highest frequency are less sure than the rest.", "The zone's boundary is listed only where a wave doubles the cell.", "A negative frequency is an imaginary one.", "The remaining notes are on the crystal's structure and ground state.", "Another structure of this formula, one from the Materials Project in space group P6_3cm, lies 6 meV per atom below the crystal.", "A real form can lie above another if it is made at high pressure or temperature. DFT can also misrank two forms, as r²SCAN puts rutile above anatase, and hcp Co above bcc.", "In our tests on oxides, the gap in r²SCAN with a U missed measured ones by 0.5 eV on average, and was about as often too wide as too narrow.", "r²SCAN+U can choose the wrong magnetic order, or give one to a crystal that really has none."], "caution": "Some of these results are doubtful; see the notes after them.", "structure": {"cell": {"a": 3.403, "c": 11.599}, "sites": [["Mn", "2c", "1/3", "2/3", 0.25], ["In", "2a", 0, 0, 0], ["O", "2b", 0, 0, 0.25], ["O", "4f", "1/3", "2/3", 0.0852]], "relaxed_in": "r²SCAN+U (U = 1.7 eV on Mn)", "starting_structure": "a calculated one from the Materials Project"}, "values": {"has_imaginary_modes": true, "most_imaginary_frequency_cm-1": -41, "most_imaginary_at": "M", "highest_frequency_cm-1": 721, "optical_frequencies_at_gamma_cm-1": [89, 89, 134, 134, 162, 162, 162, 165, 176, 291, 292, 318, 318, 374, 380, 383, 387, 396, 401, 403, 406, 407, 409, 505, 646, 665, 721], "frequencies_at_zone_boundary_cm-1": {"M": [-41, 80, 112, 124, 140, 178, 182, 192, 235, 248, 290, 294, 302, 324, 345, 372, 430, 436, 441, 443, 457, 469, 474, 483, 526, 546, 573, 609, 619, 631], "L": [41, 41, 97, 97, 152, 152, 208, 208, 232, 232, 276, 276, 317, 317, 356, 356, 425, 425, 443, 443, 462, 462, 479, 479, 540, 540, 593, 593, 639, 639], "A": [55, 55, 56, 56, 96, 96, 151, 151, 152, 152, 208, 208, 292, 292, 318, 318, 378, 378, 383, 383, 402, 402, 405, 405, 412, 412, 654, 654, 713, 713]}, "dispersion_cm-1": {"(ζ, 0, 0)": {"ζ = 0": [0, 0, 0, 89, 89, 134, 134, 162, 162, 163, 165, 176, 292, 311, 318, 363, 374, 380, 383, 387, 400, 403, 406, 407, 409, 505, 561, 646, 665, 721], "ζ = 1/4*": [62, 68, 107, 113, 121, 131, 169, 170, 178, 231, 235, 236, 323, 335, 354, 372, 385, 398, 409, 417, 422, 423, 441, 454, 460, 534, 558, 627, 651, 662], "ζ = 1/2": [-41, 80, 112, 124, 140, 178, 182, 192, 235, 248, 290, 294, 302, 324, 345, 372, 430, 436, 441, 443, 457, 469, 474, 483, 526, 546, 573, 609, 619, 631]}, "(ζ, ζ, 0)": {"ζ = 0": [0, 0, 0, 89, 89, 134, 134, 162, 162, 163, 166, 176, 292, 297, 318, 368, 374, 380, 383, 387, 397, 403, 406, 407, 409, 505, 567, 646, 665, 721], "ζ = 1/3*": [-83, 43, 184, 187, 192, 197, 220, 228, 228, 232, 258, 262, 288, 292, 403, 404, 410, 420, 428, 435, 482, 493, 503, 509, 531, 545, 581, 583, 612, 618], "ζ = 1/2": [-41, 80, 112, 124, 140, 178, 182, 192, 235, 248, 290, 294, 302, 324, 345, 372, 430, 436, 441, 443, 457, 469, 474, 483, 526, 546, 573, 609, 619, 631]}, "(0, 0, ζ)": {"ζ = 0": [0, 0, 0, 89, 89, 134, 134, 162, 162, 165, 176, 216, 291, 292, 318, 318, 374, 380, 383, 387, 396, 401, 406, 407, 409, 416, 646, 665, 676, 721], "ζ = 1/4*": [28, 29, 50, 78, 78, 136, 140, 141, 159, 160, 195, 214, 291, 292, 318, 318, 375, 381, 381, 385, 398, 403, 405, 408, 408, 415, 648, 659, 693, 721], "ζ = 1/2": [55, 55, 56, 56, 96, 96, 151, 151, 152, 152, 208, 208, 292, 292, 318, 318, 378, 378, 383, 383, 402, 402, 405, 405, 412, 412, 654, 654, 713, 713]}}, "density_of_states": {"bin_width_cm-1": 40, "percent_of_modes": [1, 4, 5, 7, 9, 8, 5, 5, 4, 8, 13, 8, 6, 4, 3, 6, 3, 0, 0], "percent_imaginary": 1.5}, "mean_frequency_cm-1": null, "zero_point_energy_meV_per_atom": null, "vibrational_entropy_J_per_K_mol_atoms": null, "isochoric_heat_capacity_J_per_K_mol_atoms": null}, "measured": ["Measured on InMnO3 (hexagonal ferroelectric P6_3cm, P63cm): highest zone-centre phonon 680 cm⁻¹ (10 K, polarised Raman spectroscopy)."], "ground_state": {"method": "r²SCAN+U", "program": "our DFT code", "energy_above_hull_meV_per_atom": 7, "magnetic_order": "antiferromagnetic", "kind_of_order_is_decided_in_this_method": false}, "notes_on_the_results": {"notes": ["There are imaginary modes at 2 of the 6 wavevectors that were calculated. The lowest calculated mode is 41i cm⁻¹ at M. It has 79% of its kinetic energy on In and 20% on O, and moves the atoms mostly along c. So the crystal would distort at 0 K, unless zero-point motion prevents it. Heat can make such a structure stable, which harmonic phonons can't show. The interpolation between the waves goes down to 83i cm⁻¹, which may be its own error.", "The optical frequencies at Γ are without the shift of the longitudinal modes, which takes none above the highest.", "The sums over the modes don't count as values, since they need every mode to be real. With every imaginary mode, which is 1.5% of all, taken as a real one of the same size, the sums over the zone give a mean frequency of 344 cm⁻¹, a zero-point energy of 64.0 meV per atom, and at 298 K an entropy of 20.0 and a heat capacity of 19.4 J/(K·mol of atoms).", "The forces are those of its calculated antiferromagnetic order at 0 K.", "The dispersion's lines are in the reciprocal axes of the conventional cell, and run from Γ up to the wave that doubles the primitive cell. A point with * is interpolated, which is least sure for the lowest branches, and can make a real mode imaginary. At ζ = 0 the longitudinal modes have their shift for that direction. On a superlattice under 10 Å across, a low mode with * can be off by half or more, as one was in our test of HfVGe. A mode with * that lies below the lowest calculated one may be the interpolation's own error. The moments make some equivalent directions unlike. Each line is only one of those, and its indices don't say which. Here the interpolation may well make the lowest modes too soft.", "The remaining notes are on the crystal's structure and ground state.", "The magnetic order is undecided, since the states that were compared may fill their orbitals differently.", "In rougher runs, whose k-points may differ, another magnetic order lies only 1.0 meV per Mn below the one that is given, and has a gap in r²SCAN+U that is about 0.4 eV wider.", "In its magnetic order, a distortion strains the crystal by up to 0.6%, which is averaged out in the structure that is given."]}, "run_times": {"this_property": ["Our DFT code, r²SCAN+U single point, 47 runs (spin-polarised): from 23 s (20 atoms, 240 k-points) to 1.8 min (40 atoms, 120 k-points) on 16 vCPUs (AMD EPYC), summing to 52 min.", "Our DFT code, PBEsol+U single point, 5 runs (20 atoms, spin-polarised): from 7 s (24 k-points, light settings) to 19 s (180 k-points) on 4 vCPUs (AMD EPYC), summing to 55 s.", "Our DFT code, PBEsol+U single point (20 atoms, 192 k-points, spin-polarised): 11 s on 16 vCPUs (AMD EPYC).", "Our DFT code, PBEsol+U search for the lowest filling of the orbitals, 2 runs (20 atoms, 18 k-points, spin-polarised, light settings): 5 to 6 s each on 4 vCPUs (AMD EPYC).", "Our DFT code, PBEsol+U relaxation (20 atoms, 80 k-points, spin-polarised, 6 steps): 10 s on 16 vCPUs (AMD EPYC).", "Our DFT code, PBEsol+U single point with band energies, 3 runs (20 atoms, 180 k-points, spin-polarised): from 9 s (bands at 7 k-points) to 17 s (bands at 135 k-points) on 16 vCPUs (AMD EPYC), summing to 37 s.", "Our DFT code, PBEsol+U DFPT permittivity and Born charges with their ground state (20 atoms, 96 k-points, 960-point k-mesh for the field's response in a reduced basis, spin-polarised): 5.6 min on 32 vCPUs (AMD EPYC).", "phonopy, phonon spectrum and thermal properties from given force constants (10 atoms): 3 s on 4 vCPUs (AMD EPYC).", "phonopy, phonon density of states from given force constants (10 atoms): 2 s on 4 vCPUs (AMD EPYC).", "phonopy, phonon dispersion from given force constants (10 atoms): 2 s on 4 vCPUs (AMD EPYC).", "Together these used 17 vCPU-hours."]}}